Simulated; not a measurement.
{"formula": "Ag5Au5Sn2", "space_group": "C2/m", "property": "Mössbauer parameters", "of": {"nucleus": "119Sn"}, "method": {"name": "r²SCAN", "program": "dft", "known_error": "In our tests its isomer shifts missed 27 measured ones by 0.12 mm/s on average, and its splittings were typically a quarter off, and too large for tin(II)."}, "notes": ["The parameters are for atoms at rest. Velocities are for the γ ray of 23.87 keV.", "The isomer shift is against CaSnO₃ or SnO₂, from the density at the nucleus by a straight line that is fitted to the measured shifts of 27 sites. How well it ranks similar crystals hasn't been tested.", "Spin–orbit coupling is left out, which can move the gradients at and beside Au and Sn. In our tests it moved some heavy elements' by next to nothing, and Bi's in Bi₂Se₃ by over half."], "caution": "Some of these results are doubtful; see the notes after them.", "structure": {"cell": {"a": 12.888, "b": 4.119, "c": 9.392, "beta": 117.86}, "sites": [["Ag", "2a", 0, 0, 0], ["Ag", "4i", 0.172, 0, 0.5051], ["Ag", "4i", 0.2443, 0, 0.2549], ["Au", "2d", 0, 0.5, 0.5], ["Au", "4i", 0.333, 0, 0.9882], ["Au", "4i", 0.4183, 0, 0.7452], ["Sn", "4i", 0.0866, 0, 0.7583]], "relaxed_in": "r²SCAN", "starting_structure": "a calculated one from the Alexandria database"}, "values": {"sites": {"Sn": {"isomer_shift_mm_per_s": 2.16, "quadrupole_splitting_mm_per_s": null}}}, "ground_state": {"method": "r²SCAN", "program": "dft", "energy_above_hull_meV_per_atom": 52, "magnetic_order": "none"}, "notes_on_the_results": {"notes": ["At Sn the quadrupole splitting comes out as 0.17 mm/s in size. That isn't given as a value, since a coarser mesh of k-points changes it by 0.07 mm/s."]}, "run_times": {"this_property": ["r²SCAN single point with electric field gradients, 2 runs (12 atoms): 13 s (432 k-points) and 23 s (882 k-points) on 16 vCPUs (AMD EPYC)."]}}